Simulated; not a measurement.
{"formula": "BaMnSe3", "space_group": "C2/c", "property": "relaxed structure and formation energy", "method": {"name": "r²SCAN+rVV10", "program": "dft"}, "notes": ["A learned potential took the relaxation's first steps, and DFT finished it. No distortion of lower symmetry was looked for, except any that an order of spins or orbitals brings, so the crystal may be unstable against one.", "The hull is built from a list of measured and predicted phases of these elements, in the same method. Most of those were relaxed by a learned potential and then loosely by DFT, which in a few left the potential's cell as it was.", "In our tests the cohesive energies of 22 transition metals missed by 0.4 eV per atom on average, and a compound carries its elements' errors in proportion.", "A label such as Se1 counts that element's sites, in the structure's order.", "The formation energy is relative to bcc Ba, antiferromagnetic δ-Mn (lower in r²SCAN+rVV10 than its usual form) and trigonal Se.", "Its gap is called direct or indirect in the zone of the magnetic cell, which is twice as large as the crystal's primitive cell and folds its bands.", "r²SCAN+rVV10 can choose the wrong magnetic order, or give one to a crystal that really has none."], "caution": "Some of these results are doubtful; see the notes after them.", "values": {"formation_energy_eV_per_atom": -1.356, "energy_above_hull_meV_per_atom": 26, "cohesive_energy_eV_per_atom": 4.11, "band_gap_eV": 0.06, "gap_is_direct": false, "least_direct_gap_eV": 0.16, "density_g_per_cm3": 5.67, "volume_Å3_per_atom": 25.14, "magnetic_order": "antiferromagnetic", "kind_of_order_is_decided_in_this_method": true, "net_moment_μB_per_formula_unit": 0.0, "dimensions_of_bonding": 3, "is_polar": false, "nearest_neighbours_Å": {"Mn–Se": 2.48, "Ba–Se": 3.34}, "neighbours": {"Ba": "12 Se at 3.34 to 4.04 Å [BaSe₁₂ anticuboctahedron]", "Mn": "6 Se (4 at 2.48 and 2 at 2.50 Å) and 2 Mn at 3.06 Å [MnSe₆ octahedron, angles 86 to 94°]", "Se1": "2 Mn at 2.50 Å (75° apart) and 4 Ba (2 at 3.47 and 2 at 3.63 Å)", "Se2": "2 Mn at 2.48 Å (76° apart) and 4 Ba (3 at 3.34 to 3.48 and 1 at 4.04 Å)"}, "lowest_mixture_of_other_formulas": [{"formula": "Ba2MnSe3", "space_group": "Pnma", "share_of_atoms": 0.48, "formation_energy_eV_per_atom": -1.942, "structure_is_from": "the Materials Project"}, {"formula": "MnSe2", "space_group": "P-3m1", "share_of_atoms": 0.36, "formation_energy_eV_per_atom": -0.685, "structure_is_by_analogy": true}, {"formula": "BaSe3", "space_group": "P-42_1m", "share_of_atoms": 0.16, "formation_energy_eV_per_atom": -1.266, "structure_is_from": "the Materials Project"}], "energy_above_that_mixture_meV_per_atom": 26}, "structure": {"cell": {"a": 6.94, "b": 11.936, "c": 6.115, "beta": 97.02}, "sites": [["Ba", "4e", 0, 0.3296, 0.25], ["Mn", "4a", 0, 0, 0], ["Se", "4e", 0, 0.8345, 0.25], ["Se", "8f", 0.2476, 0.0797, 0.2839]], "relaxed_in": "r²SCAN+rVV10", "before_relaxation": {"source": "a calculated one from the Open Quantum Materials Database", "space_group": "C2/c", "cell": {"a": 7.013, "b": 12.078, "c": 6.1, "beta": 96.58}, "sites": [["Ba", "4e", 0, 0.3301, 0.25], ["Mn", "4a", 0, 0, 0], ["Se", "4e", 0, 0.8357, 0.25], ["Se", "8f", 0.2459, 0.0797, 0.2813]]}}, "notes_on_the_results": {"notes": ["Through its 12 Se, Ba shares faces with 8 Ba and 6 Mn, and corners with 6 Ba and 6 Mn. Through its 6 Se, Mn shares faces with 6 Ba and 2 Mn, and corners with 6 Ba.", "The MnSe₂ in the mixture lies 50 meV per atom below a measured form, which is in space group Pa-3 (COD 1010097).", "Another structure of this formula, one from Alexandria in space group C2/m, is level with the crystal, and has nearly the same volume.", "Calculated moments can open a gap as narrow as this crystal's in one that is really a metal, as r²SCAN's do in TaSe₂, though a real gap may also be wider."], "on_the_method": {"known_error": "On compounds with a large volume per atom in our tests, it missed measured formation enthalpies by 0.06 eV per atom and volumes by 1.7% on average. Its competing phases and elements may have used any of our builds. Put on one zero, their energies agreed within 0.13 meV per atom in nine of ten, but about one magnetic run in fifty ended in another state."}}, "run_times": {"relaxation_and_ground_state": ["The learned potential PET-OMat, first guess at the structure, which DFT may not use (10 atoms): 11 s on 4 vCPUs (AMD EPYC).", "r²SCAN+rVV10 single point (10 atoms, 36 k-points, spin-polarised): 16 s on 4 vCPUs (AMD EPYC).", "r²SCAN+rVV10 single point, 13 runs (spin-polarised): from 10 s (10 atoms, 128 k-points, light settings) to 27 s (10 atoms, 392 k-points) on 16 vCPUs (AMD EPYC), summing to 4.0 min.", "r²SCAN+rVV10 relaxation, 2 runs (spin-polarised, 5 steps): 21 s (20 atoms, 40 k-points) and 31 s (10 atoms, 160 k-points) on 16 vCPUs.", "r²SCAN+rVV10 single point with band energies, 3 runs (20 atoms, 80 k-points, spin-polarised): from 36 s (bands at 35 k-points) to 74 s (bands at 112 k-points) on 16 vCPUs (AMD EPYC), summing to 2.5 min.", "Together these used 2.0 vCPU-hours."]}}